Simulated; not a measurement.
{"formula": "PbYAgF6", "space_group": "P-31c", "property": "refractive index and optical absorption", "method": {"name": "r²SCAN with spin–orbit coupling, by independent particles, with the shift that would give HSE06's gap without the coupling, and without excitons, local fields or phonons", "program": "dft", "known_error": "In our tests it missed 15 measured gaps of compounds of Tl, Pb or Bi by 0.4 eV on average, mostly too low, and eight refractive indices were 4% too high."}, "notes": ["Each transition is smeared by 0.1 eV, which limits how well an onset is placed.", "In our tests on five halides of Tl or Pb, HSE06's gap with the coupling was 0.4 to 1.0 eV narrower than the measured one.", "The remaining notes are on the crystal's structure and ground state.", "r²SCAN puts Cu's and Ag's filled d levels too high, so such a compound's gap is typically 1 to 2 eV too narrow, and can close.", "With spin–orbit coupling a gap in r²SCAN is usually too narrow, so it needn't be nearer the real one than the gap without."], "structure": {"cell": {"a": 6.024, "c": 10.226}, "sites": [["Ag", "2c", "1/3", "2/3", 0.25], ["Pb", "2b", 0, 0, 0], ["Y", "2d", "2/3", "1/3", 0.25], ["F", "12i", 0.0358, 0.3578, 0.6334]], "relaxed_in": "r²SCAN", "starting_structure": "a calculated one from the Alexandria database"}, "values": {"refractive_index_at_long_wavelengths": 1.59, "electronic_permittivity": 2.54, "refractive_index_at_589_nm": 1.61, "refractive_index_at_589_nm_by_polarisation": {"across c": 1.62, "along c": 1.6}, "birefringence_at_long_wavelengths": 0.018, "birefringence_at_589_nm": 0.017, "abbe_number": 45, "onset_of_direct_absorption_at_1_per_μm_eV": 5.24, "onset_above_band_gap_eV": 0.37, "onset_of_direct_absorption_at_10_per_μm_eV": 5.51, "direct_absorption_at_589_nm_per_μm": 0, "efficiency_of_an_ideal_solar_cell_0.5_μm_thick_by_direct_absorption_percent": 0.0}, "ground_state": {"method": "r²SCAN", "program": "dft", "energy_above_hull_meV_per_atom": 123, "magnetic_order": "none"}, "notes_on_the_results": {"notes": ["Every transition is moved up by 1.48 eV, which without the coupling would make the least direct gap 5.37 eV, as in HSE06. The coupling narrows r²SCAN's least direct gap by 0.29 eV, to 3.61 eV, which the shift makes 5.08 eV. It narrows r²SCAN's band gap by 0.26 eV, and the same change turns the 5.13 eV in HSE06 into 4.87 eV.", "The polarisations' onsets lie close together: their spread, from where one reaches 1 per μm to where all do, is 0.04 eV.", "Up to 12 eV, the mean ε₂, smoothed by 0.1 eV, has peaks of 0.64 at 5.6 eV, 1.9 at 7.1 eV, 2.6 at 9.0 eV and 2.7 at 11.5 eV.", "Without the coupling, by the same functional and shift, absorption would reach 1 per μm at 5.59 eV, which is 0.46 eV above its band gap of 5.13 eV; the index at 589 nm would be 1.60; the Abbe number would be 49.9; a film's efficiency would be 0.0%."]}, "run_times": {"this_property": ["r²SCAN single point (18 atoms, 48 k-points): 7 s on 4 vCPUs (Intel Xeon).", "HSE06 single point with band energies (18 atoms, 18 k-points, bands at 4 k-points): 42 s on 16 vCPUs (Intel Xeon).", "r²SCAN+SOC single point with band energies (18 atoms, 48 k-points, with a search for the band edges over many further k-points): 8 s on 16 vCPUs (AMD EPYC).", "r²SCAN+SOC single point with independent-particle optics (18 atoms, 48 k-points, 3,072-point k-mesh for the optics, 320 bands): 15 min on 16 vCPUs (Intel Xeon).", "r²SCAN single point with independent-particle optics (18 atoms, 48 k-points, 3,072-point k-mesh for the optics, 160 bands): 1.7 min on 16 vCPUs (Intel Xeon).", "r²SCAN single point with independent-particle optics (18 atoms, 75 k-points, 160 bands, k·p interpolation between the k-points): 73 s on 4 vCPUs (Intel Xeon).", "Together these used 4.8 vCPU-hours."]}}